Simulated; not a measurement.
{"formula": "MgHgS2", "space_group": "Pmc2_1", "property": "spontaneous polarisation and its reversal", "method": {"name": "r²SCAN, by the Berry phase along a path from a relaxed non-polar structure, at 0 K", "program": "The DFT code, with our own scripts for that structure, the path, the branch and the barrier", "known_error": "In our tests on 22 ferroelectric phases, the polarisation at 0 K was typically 28% from the one measured at finite temperature and usually too high, by half or more in all five with barriers under 5 meV per atom. At worst it was 6.6 times the measured one in SrBi₂Ta₂O₉ and 3.5 times in Sn₂P₂S₆, or 1.9 and 2.3 times other published values, which we took up only after seeing those misses. No measurement tests the barrier or the field."}, "notes": ["The polarisation is the change from the reference, a non-polar structure halfway to the reversed crystal, on the one branch that the Berry phase follows over 7 points of a path from there to the crystal, which are interpolated and not relaxed. It is the charge that this route carries, and one that moves other atoms, or turns whole molecules, can give another size or the opposite sign.", "The reference was relaxed with its symmetry held, and is given with its own axes, origin and order of sites.", "The shifts of the crystal's sites run from the reference to the crystal, and are measured from the mean of the S atoms.", "The reference is the top of the path. Another route could be easier.", "The ideal field comes from the path's steepest slope of the energy against the polarisation, with the whole crystal turning over at once. Real crystals switch at far lower fields, by moving the walls between domains, if they don't break down first.", "Of four far references that were found, DFT was given only the two that a learned potential, PET-OMat, chose after relaxing each itself. No value here is the potential's.", "References were sought only in the crystal's primitive cell. An antipolar order that needs a larger cell wasn't tried, and could lie far lower, even below the crystal.", "Spin–orbit coupling, which the path leaves out, may narrow the gap along it, and if it closes the gap the polarisation doesn't hold.", "The tests that give the known error had no compound of Hg.", "The remaining notes are on the crystal's structure and ground state.", "The gap in r²SCAN is typically 20 to 30% too narrow, by our tests."], "caution": "Some of these results are doubtful; see the notes after them.", "structure": {"cell": {"a": 4.113, "b": 7.057, "c": 6.689}, "sites": [["Mg", "2a", 0, 0.1691, 0], ["Hg", "2b", 0.5, 0.3271, 0.4958], ["S", "2a", 0, 0.1538, 0.6341], ["S", "2b", 0.5, 0.3259, 0.1121]], "relaxed_in": "r²SCAN", "starting_structure": "a calculated one from the Alexandria database"}, "values": {"spontaneous_polarisation_μC_per_cm2": 54.9, "switching_barrier_upper_bound_meV_per_atom": 97.0, "polar_well_depth_upper_bound_meV_per_atom": 97.0, "ideal_switching_field_upper_bound_MV_per_cm": 22.5, "its_components_along_the_axes_μC_per_cm2": {"c": -54.9}, "quanta_between_branches_μC_per_cm2": {"c": 55.2}, "shifts_along_the_polarisation_Å": {"Mg": 0.82, "Hg": 0.85, "S1": -0.07, "S2": 0.07}, "reference_band_gap_eV": 0.91, "reference_energy_above_the_crystal_meV_per_atom": 97.0, "reference_structure": {"space_group": "Pmma", "cell": {"a": 5.789, "b": 4.344, "c": 7.445}, "sites": [["Mg", "2e", 0.25, 0, 0.1699], ["Hg", "2f", 0.25, 0.5, 0.6633], ["S", "2e", 0.25, 0, 0.8407], ["S", "2f", 0.25, 0.5, 0.3234]]}}, "ground_state": {"method": "r²SCAN", "program": "dft", "energy_above_hull_meV_per_atom": 35, "magnetic_order": "none"}, "notes_on_the_results": {"notes": ["The path has a gap at every point that was calculated.", "The search went on to far references, which take a large shear, or a shift of over 1.2 Å for some atom or 0.56 Å as a root mean square. Their paths' values are printed only for comparison, since a real crystal may well not switch by so long a route.", "A far one, in space group P2_1/c, lies 147 meV per atom above the crystal. Its unrelaxed path's barrier is 147 meV per atom, and it carries 55.5 μC/cm².", "A far one, in space group P4/mmm, lies 107 meV per atom above the crystal. It gives no polarisation, since it has no gap, or one under 0.15 eV, in r²SCAN (whose gaps are usually too narrow)."]}, "run_times": {"this_property": ["r²SCAN relaxation, 5 runs (8 atoms): from 7 s (54 k-points, 8 steps) to 11 s (54 k-points, 11 steps) on 4 vCPUs (AMD EPYC), summing to 46 s.", "r²SCAN relaxation, 2 runs (8 atoms): 6 s (240 k-points, 4 steps) and 8 s (250 k-points, 5 steps) on 16 vCPUs.", "r²SCAN single point, 2 runs (8 atoms): 17 s (200 k-points) and 19 s (588 k-points) on 4 vCPUs (Intel Xeon).", "r²SCAN single point with band energies (8 atoms, 120 k-points, bands at 138 k-points): 7 s on 16 vCPUs (Intel Xeon).", "r²SCAN single point with band energies, 4 runs (8 atoms): from 7 s (63 k-points, bands at 138 k-points) to 17 s (120 k-points, bands at 23 k-points) on 4 vCPUs, summing to 52 s.", "r²SCAN single point with Berry-phase polarisation, 18 runs (8 atoms): from 8 s (225 k-points) to 42 s (420 k-points) on 4 vCPUs, summing to 6.7 min.", "The learned potential PET-OMat, screening of polarisation-switching paths (8 atoms, 4 paths): 17 s on 4 vCPUs (AMD EPYC).", "Together these used 42 vCPU-minutes."]}}